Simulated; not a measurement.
{"formula": "C16H14CdN2O6", "space_group": "C2/c", "property": "band gap under pressure", "method": {"name": "r²SCAN+rVV10, from cells of slightly less and more volume with the shape and atoms relaxed, at 0 K", "program": "dft", "known_error": "In our tests of r²SCAN on nine mostly stiff crystals without moments, the gap's dE/d ln V was on average 1.0 eV from the measured one and its dE/dP 7 meV per GPa, though a soft crystal's error per GPa can be many times that."}, "notes": ["Its molecules, chains or layers are only weakly bound to one another, so the modulus, and any slope per GPa, is rough.", "The remaining notes are on the crystal's structure and ground state.", "The gap in r²SCAN+rVV10 is typically 20 to 30% too narrow, by our tests."], "structure": {"cell": {"a": 11.183, "b": 13.078, "c": 11.037, "beta": 114.1}, "sites": [["N", "8f", 0.0561, 0.2102, 0.3862], ["H", "8f", 0.0601, 0.4403, 0.8718], ["H", "8f", 0.1265, 0.1358, 0.5656], ["H", "8f", 0.1519, 0.4628, 0.5841], ["H", "8f", 0.1423, 0.0387, 0.085], ["H", "8f", 0.1614, 0.2096, 0.0643], ["H", "8f", 0.1919, 0.2942, 0.7007], ["H", "8f", 0.2002, 0.0246, 0.7231], ["Cd", "4e", 0, 0.0645, 0.25], ["C", "8f", 0.0327, 0.4884, 0.3171], ["C", "8f", 0.031, 0.3003, 0.3214], ["C", "8f", 0.064, 0.3948, 0.3896], ["C", "8f", 0.1105, 0.2099, 0.5178], ["C", "8f", 0.1243, 0.3919, 0.5288], ["C", "8f", 0.1462, 0.2993, 0.5936], ["C", "8f", 0.187, 0.1238, 0.9036], ["C", "8f", 0.2106, 0.2111, 0.9977], ["O", "8f", 0.1165, 0.0508, 0.9168], ["O", "8f", 0.1665, 0.0427, 0.1811], ["O", "8f", 0.2363, 0.1259, 0.8203]], "relaxed_in": "r²SCAN+rVV10", "starting_structure": "a measured one from the Crystallography Open Database"}, "values": {"gap_slope_with_pressure_meV_per_GPa": -131, "gap_slope_with_log_volume_eV": 2.25, "least_direct_gap_slope_with_log_volume_eV": 2.61, "hydrostatic_bulk_modulus_GPa": 17.2}, "ground_state": {"method": "r²SCAN+rVV10", "program": "dft", "energy_above_hull_meV_per_atom": 163, "band_gap_eV": 2.99, "magnetic_order": "none"}, "notes_on_the_results": {"notes": ["With 2% less and more volume (steps of 0.02 in ln V), and the shape and atoms relaxed, the pressure changes by +0.38 and −0.31 GPa, which is a bulk modulus of 17.2 GPa. Each 1% of volume changes a by 0.88%, b by 0.02% and c by 0.08%, and the angles too.", "The r²SCAN+rVV10 gap changes by −46 meV when squeezed and by +44 meV when stretched, so dE/d ln V is 2.25 eV and dE/dP is −130.8 meV per GPa.", "The least direct gap changes by −55 meV when squeezed and by +50 meV when stretched, so its dE/d ln V is 2.61 eV and its dE/dP is −151.2 meV per GPa.", "The remaining notes are on the crystal's structure and ground state.", "Its volume ends 6% smaller than in the measured structure from which it began. The calculation leaves out thermal and zero-point expansion."]}, "run_times": {"this_property": ["r²SCAN+rVV10 relaxation in a fixed cell, 7 runs (78 atoms, 63 k-points): from 15 s (1 step) to 2.2 min (9 steps) on 16 vCPUs, summing to 6.3 min.", "r²SCAN+rVV10 single point with band energies, 3 runs (78 atoms, 16 k-points, bands at 32 k-points): 11 to 13 s each on 16 vCPUs (AMD EPYC), summing to 36 s.", "Together these used 1.8 vCPU-hours."]}}